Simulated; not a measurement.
{"formula": "C11H9NO4", "space_group": "P-1", "property": "orbital make-up of the electronic states", "method": {"name": "r²SCAN+rVV10, with Löwdin's projections of the states", "program": "our DFT code", "known_error": "In our tests on 61 crystals, our DFT code and VASP agreed within 0.05 eV on a centre and 1 point on a share nine times in ten, but another choice of orbitals often changes a share by 10 to 60% of itself, and typically moves a centre by 0.1 eV, or by 0.3 for an early metal's d and 0.7 for a metal's p."}, "notes": ["Our DFT code projects the states on free atoms' orbitals, made orthogonal by Löwdin's method, and our own script averages over energy, so counts and shares are approximate.", "A shell's centre is the mean energy of the middle 80% of its filled states, over all its element's atoms, and its marks are the means around their 10% and 90% points. Its count includes its share of the bonds, so a formally empty shell has one too.", "Energies are from the valence-band top, and states are counted down to −12 eV. A shell may have gaps between its marks, so its centre is a mean and needn't be a level. Weight in a distant band can pull a mark far out, and the centre too.", "The shares of the highest filled and the lowest empty state are means over any states that are degenerate with them. Those within 0.3 eV can differ, since a flatter band nearby can outweigh that state.", "The rest of the states lies in shells that aren't named, such as most elements' outer s, or in no orbital, as between the atoms.", "The remaining notes are on the crystal's structure and ground state.", "In a crystal of molecules, the gap in r²SCAN+rVV10 was typically 35 to 45% narrower than by G₀W₀ in our tests."], "caution": "Some of these results are doubtful; see the notes after them.", "values": {"filled_shells": {"C 2p": {"electrons_per_atom": 2.6, "centre_eV": -5.55, "lower_mark_eV": -9.6, "upper_mark_eV": -1.4}, "H 1s": {"electrons_per_atom": 0.6, "centre_eV": -6.89, "lower_mark_eV": -10.8, "upper_mark_eV": -4.0}, "O 2p": {"electrons_per_atom": 4.6, "centre_eV": -5.28, "lower_mark_eV": -9.4, "upper_mark_eV": -2.5}, "N 2p": {"electrons_per_atom": 3.6, "centre_eV": -6.53, "lower_mark_eV": -10.8, "upper_mark_eV": -1.3}}, "shares_within_0.3_eV_of_the_valence_band_top_percent": {"C 2p": 83, "N 2p": 11, "O 2p": 3, "H 1s": 2, "the rest": 2}, "shares_within_0.3_eV_of_the_conduction_band_bottom_percent": {"C 2p": 79, "O 2p": 16, "N 2p": 1, "the rest": 4}, "shares_of_the_highest_filled_state_percent": {"C 2p": 83, "N 2p": 11, "O 2p": 3, "H 1s": 1, "the rest": 2}, "shares_of_the_lowest_empty_state_percent": {"C 2p": 79, "O 2p": 14, "N 2p": 1, "H 1s": 1, "the rest": 5}}, "structure": {"cell": {"a": 5.333, "b": 9.663, "c": 9.537, "alpha": 73.06, "beta": 77.23, "gamma": 81.7}, "sites": [["C", "2i", 0.0226, 0.1249, 0.2519], ["C", "2i", 0.0557, 0.373, 0.7994], ["C", "2i", 0.0406, 0.863, 0.2646], ["C", "2i", 0.0568, 0.9891, 0.7839], ["C", "2i", 0.0844, 0.2167, 0.8023], ["C", "2i", 0.2069, 0.0926, 0.3414], ["C", "2i", 0.1967, 0.5774, 0.1148], ["C", "2i", 0.2228, 0.8338, 0.36], ["C", "2i", 0.2446, 0.1165, 0.8844], ["C", "2i", 0.3007, 0.949, 0.3956], ["C", "2i", 0.3396, 0.688, 0.4209], ["H", "2i", 0.0577, 0.7648, 0.7891], ["H", "2i", 0.0809, 0.4464, 0.6871], ["H", "2i", 0.2062, 0.3937, 0.8511], ["H", "2i", 0.2755, 0.1787, 0.3707], ["H", "2i", 0.3058, 0.8859, 0.9326], ["H", "2i", 0.3675, 0.1357, 0.9515], ["H", "2i", 0.3986, 0.4046, 0.0798], ["H", "2i", 0.4429, 0.9236, 0.4662], ["H", "2i", 0.4584, 0.4276, 0.4359], ["O", "2i", 0.2351, 0.4354, 0.1432], ["O", "2i", 0.3275, 0.5831, 0.3732], ["O", "2i", 0.3481, 0.6595, 0.0221], ["O", "2i", 0.4602, 0.675, 0.5314], ["N", "2i", 0.23, 0.9812, 0.873]], "relaxed_in": "r²SCAN+rVV10", "starting_structure": "a measured one from the Crystallography Open Database"}, "ground_state": {"method": "r²SCAN+rVV10", "program": "our DFT code", "energy_above_hull_meV_per_atom": 176, "magnetic_order": "none"}, "notes_on_the_results": {"notes": ["What a shell has below the lowest energy that is counted, as in the 2s bands of N, O and F, is left out, so its count can be short. That limit may run through a band here, so the marks and centres of H 1s and N 2p may depend on it.", "The remaining notes are on the crystal's structure and ground state.", "Its volume ends 8% smaller than in the measured structure from which it began. The calculation leaves out thermal and zero-point expansion."]}, "run_times": {"this_property": ["Our DFT code, r²SCAN+rVV10 single point with density of states (50 atoms, 45 k-points, 462-point k-mesh for the density of states): 2.3 min on 16 vCPUs (Intel Xeon)."]}}